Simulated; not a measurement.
{"formula": "Zr5Pb3S", "space_group": "P6_3/mcm", "property": "orbital make-up of the electronic states", "method": {"name": "r²SCAN, with Löwdin's projections of the states", "program": "our DFT code", "known_error": "In our tests on 61 crystals, our DFT code and VASP agreed within 0.05 eV on a centre and 1 point on a share nine times in ten, but another choice of orbitals often changes a share by 10 to 60% of itself, and typically moves a centre by 0.1 eV, or by 0.3 for an early metal's d and 0.7 for a metal's p."}, "notes": ["Our DFT code projects the states on free atoms' orbitals, made orthogonal by Löwdin's method, and our own script averages over energy, so counts and shares are approximate.", "A shell's centre is the mean energy of the middle 80% of its filled states, over all its element's atoms, and its marks are the means around their 10% and 90% points. Its count includes its share of the bonds, so a formally empty shell has one too.", "Energies are from the Fermi level, and states are counted down to −17 eV. A shell may have gaps between its marks, so its centre is a mean and needn't be a level. Weight in a distant band can pull a mark far out, and the centre too.", "Densities of states are of both spins, and are converged to about 5%, except beside narrow peaks and in dips. Those at the Fermi level are averaged over about 0.1 eV, so beside a steep edge they take in its tail.", "The rest of the states lies in shells that aren't named, such as most elements' outer s, or in no orbital, as between the atoms. Most metals' empty p shells aren't projected on, so their neighbours' counts and shares take in part of that weight.", "These states are calculated without spin–orbit coupling, which would split Pb 6p."], "structure": {"cell": {"a": 8.649, "c": 6.06}, "sites": [["Zr", "4d", "1/3", "2/3", 0], ["Zr", "6g", 0.2492, 0, 0.25], ["Pb", "6g", 0.6011, 0, 0.25], ["S", "2b", 0, 0, 0]], "relaxed_in": "r²SCAN", "starting_structure": "a calculated one from the Open Quantum Materials Database"}, "values": {"filled_shells": {"Zr 4d": {"electrons_per_atom": 3.1, "centre_eV": -2.07, "lower_mark_eV": -6.5, "upper_mark_eV": -0.4}, "Pb 6s": {"electrons_per_atom": 1.4, "centre_eV": -9.46, "lower_mark_eV": -10.4, "upper_mark_eV": -7.1}, "Pb 6p": {"electrons_per_atom": 3.0, "centre_eV": -2.8, "lower_mark_eV": -4.9, "upper_mark_eV": -1.4}, "S 3p": {"electrons_per_atom": 4.5, "centre_eV": -5.76, "lower_mark_eV": -7.0, "upper_mark_eV": -3.2}}, "states_at_the_fermi_level_per_eV_per_atom": 0.43, "mean_states_per_eV_per_atom_in_ranges_from_the_fermi_level": {"−1.5 to 0 eV": 0.59, "−0.3 to 0 eV": 0.38, "0 to 0.3 eV": 0.49, "0 to 1.5 eV": 0.64}, "shares_at_the_fermi_level_percent": {"Zr 4d": 89, "Pb 6p": 5, "S 3p": 2, "the rest": 5}, "states_at_the_fermi_level_per_eV_per_atom_of_its_element": {"Zr 4d": 0.69, "Pb 6s": 0.005, "Pb 6p": 0.063, "S 3p": 0.062}}, "ground_state": {"method": "r²SCAN", "program": "our DFT code", "energy_above_hull_meV_per_atom": 0, "magnetic_order": "none"}, "notes_on_the_results": {"notes": ["Within 1.5 eV of the Fermi level the density of states, per eV and atom and averaged over about 0.1 eV, is highest (1.26) at the upper end of that range. Within 1.5 eV of the Fermi level it is lowest (0.34) at −0.15 eV."]}, "run_times": {"this_property": ["Our DFT code, r²SCAN single point with density of states (18 atoms, 150 k-points, 891-point k-mesh for the density of states): 37 s on 16 vCPUs (AMD EPYC)."]}}